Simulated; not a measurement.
{"material": "amorphous BaTiO₃", "nominal_atomic_percent": {"Ba": 20.0, "O": 60.0, "Ti": 20.0}, "how_its_cells_were_made": "The learned potential PET-MAD-S 1.6 cooled 6 melts of about 100 atoms (starting temperature 3800 to 4300 K) at 83 to 94 K/ps, with its pressure corrected to DFT's, to 45% of their starting temperature, and then to 300 K in a few ps. VASP, in r²SCAN+rVV10 without spin, then relaxed each glass's atoms and volume at 0 K. Springs kept the hot anions from pairing. So fast a quench leaves more disorder than a real glass has, and the composition may really crystallise or unmix.", "cell": "Number 4 of 6. One cell's values scatter about the glass's.", "atoms_in_the_cell": {"Ba": 20, "O": 60, "Ti": 20}, "structure": {"method": "A learned potential's quench, last relaxed in r²SCAN+rVV10 by our DFT code.", "cubic_cell_side_angstrom": 11.78, "positions_angstrom": {"Ba": [[8.15, 5.9, 3.41], [2.52, 5.11, 2.86], [8.22, 1.46, 3.71], [11.65, 6.86, 5.05], [5.26, 1.24, 8.7], [8.13, 7.72, 10.98], [2.81, 10.04, 8.28], [5.05, 1.84, 1.51], [9.18, 3.0, 0.05], [11.39, 10.01, 10.68], [7.33, 5.11, 7.07], [0.38, 1.7, 8.63], [8.58, 0.66, 8.32], [2.6, 9.58, 1.59], [6.58, 9.3, 2.47], [5.17, 6.3, 1.01], [10.47, 5.52, 9.18], [10.51, 9.18, 2.4], [2.9, 5.04, 7.56], [0.16, 11.02, 5.08]], "O": [[0.69, 5.74, 10.98], [5.38, 10.97, 6.94], [2.93, 6.86, 5.06], [10.13, 8.17, 9.04], [1.05, 1.41, 6.03], [8.6, 8.4, 3.93], [9.63, 5.35, 5.94], [3.92, 2.02, 10.79], [4.04, 9.64, 3.84], [4.08, 11.14, 10.5], [0.32, 4.02, 6.72], [4.34, 8.64, 6.28], [6.96, 3.47, 4.97], [10.71, 6.55, 2.6], [0.46, 11.2, 2.11], [4.82, 1.99, 6.08], [0.11, 4.32, 1.29], [11.23, 3.4, 10.36], [1.19, 1.9, 0.02], [2.83, 4.11, 0.46], [1.52, 9.07, 6.33], [2.07, 3.66, 9.74], [5.4, 8.96, 0.12], [8.82, 9.99, 0.59], [0.35, 4.48, 4.05], [1.49, 11.62, 10.1], [3.54, 5.92, 10.28], [9.56, 0.46, 10.7], [5.6, 4.07, 11.61], [7.61, 0.93, 1.14], [9.29, 3.75, 2.59], [6.52, 7.43, 6.36], [9.73, 5.77, 11.68], [2.88, 1.13, 7.92], [7.35, 2.52, 9.78], [5.01, 3.97, 8.94], [10.25, 8.87, 6.01], [1.97, 8.48, 10.27], [1.32, 8.81, 3.72], [11.51, 7.97, 0.43], [9.54, 2.94, 7.51], [3.12, 11.49, 5.45], [4.96, 5.16, 5.91], [5.55, 9.02, 8.89], [5.48, 6.94, 3.67], [4.7, 3.66, 3.26], [1.32, 2.13, 3.28], [7.64, 5.42, 9.63], [10.92, 1.81, 1.85], [8.07, 9.72, 7.33], [7.38, 7.15, 1.41], [6.6, 9.85, 5.11], [5.62, 0.25, 3.72], [9.25, 11.02, 4.57], [10.68, 10.9, 8.07], [2.67, 7.08, 1.01], [10.63, 2.55, 4.7], [2.81, 0.37, 1.16], [2.75, 3.33, 5.43], [6.95, 11.09, 10.37]], "Ti": [[8.48, 9.57, 5.24], [2.17, 6.91, 11.07], [0.91, 1.1, 1.78], [6.01, 9.23, 7.05], [6.5, 4.06, 10.01], [5.18, 3.49, 4.98], [4.97, 6.97, 5.33], [3.67, 3.98, 10.67], [1.04, 2.97, 5.01], [5.46, 9.98, 10.47], [10.37, 3.72, 6.15], [9.86, 9.33, 7.72], [11.0, 3.4, 2.81], [11.15, 6.23, 0.85], [4.93, 10.94, 4.91], [2.64, 8.71, 4.98], [2.69, 0.69, 11.14], [0.9, 3.78, 11.35], [8.24, 11.54, 11.69], [3.03, 1.37, 6.19]]}}, "density": {"method": "The volume that VASP's r²SCAN+rVV10 gave after the learned potential's quench.", "known_error": "It was 4% from the measured density (root mean square) in 45 oxide glasses and dense films.", "g_per_cm3": 4.74}, "thermal_conductivity": {"method": "Calculated by the harmonic theory of Allen and Feldman, in r²SCAN+rVV10 without spin, by our plane-wave PAW DFT code. That relaxed the cell's atoms again at its volume, to 0.003 eV/Å, and found its force constants by perturbation theory, at 500 eV and Γ. They were interpolated to 4×4×4 wavevectors, with the long-ranged forces of the Born charges. A mode's diffusivity sums its couplings to the others by the heat flux, and we gave that sum's delta function a Gaussian's standard deviation of 0.93 meV, which is four spacings of the lower half of the modes. The modes have Bose–Einstein statistics, and the structure is frozen at every temperature. Anharmonicity, the long free paths of sound waves, any electrons' heat and a film's interfaces are left out.", "known_error": "It usually reads low, and it failed its check on films. For about 55 bulk oxide glasses at room temperature, it gave a median 0.8 of the measured value, and 0.65 to 1.1 for eight in ten. About a quarter of those were measured as diffusivities, which we multiplied by our own heat capacities. For 19 oxide and nitride films the median was 0.8 too, but that range was 0.5 to 1.6, and it predicted the changes between one laboratory's films no better than assuming none. In–Zn and In–Ga–Zn oxides read 0.45 to 0.75, and no oxide of Hf or Zr could be checked. Other temperatures are nearly unchecked, and the cold values can be much lower still, as Si₃N₄'s was at 100 K.", "cautions": ["Some of these results are doubtful; see the notes after them."], "at_300_k_w_per_m_k": 0.523, "along_x_y_and_z_at_300_k_w_per_m_k": [0.522, 0.542, 0.506], "by_temperature_w_per_m_k": {"100 K": 0.307, "150 K": 0.389, "200 K": 0.448, "250 K": 0.491, "300 K": 0.523, "400 K": 0.565, "500 K": 0.59, "600 K": 0.605}, "notes_on_the_results": {"cautions": ["In this cell, some interpolated modes away from Γ are imaginary, and are left out."]}}, "dielectric_response": {"method": "Perturbation theory in r²SCAN+rVV10 by our DFT code, on a shifted 2×2×2 mesh, with the ions' part from the harmonic modes at Γ. One soft mode can dominate that part in a cell.", "known_error": "These weren't themselves checked against measurements. In 356 oxide cells both constants were a median 2% above those of a method in VASP, whose static constant erred by about 25% against measured oxides. That one was 1.6 to 1.8 times too high for five of nine films with much La or Zr, and only 0.4 to 0.6 of the four highest measured constants, those of Nb₂O₅, SrTa₂O₆, LaLuO₃ and a bismuth borate.", "electronic_dielectric_constant": 3.84, "static_dielectric_constant": 22.5, "mean_born_charges_e": {"Ba": 2.82, "O": -2.28, "Ti": 4.02}}, "run_times": ["r²SCAN+rVV10 relaxation, perturbation theory with a field and Allen–Feldman sums in our DFT code (100 atoms): 758 s on 16 vCPUs (AMD EPYC)."]}